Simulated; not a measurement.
{"formula": "Ni2Si(P2O7)2", "space_group": "C2/c", "property": "band gap and magnetic moments under pressure", "method": {"name": "r²SCAN+U (U = 2.4 eV on Ni), from cells of slightly less and more volume with the shape and atoms relaxed, at 0 K", "program": "dft", "known_error": "In our tests of r²SCAN on nine mostly stiff crystals without moments, the gap's dE/d ln V was on average 1.0 eV from the measured one and its dE/dP 7 meV per GPa, though a soft crystal's error per GPa can be many times that, and those tests say nothing of a magnet's slopes."}, "notes": ["The remaining notes are on the crystal's structure and ground state.", "In our tests on oxides of divalent Mn or Ni, the gap in r²SCAN with a U was mostly too narrow, by up to 1.8 eV.", "r²SCAN+U can choose the wrong magnetic order, or give one to a crystal that really has none."], "caution": "Some of these results are doubtful; see the notes after them.", "structure": {"cell": {"a": 16.93, "b": 4.91, "c": 12.22, "beta": 103.63}, "sites": [["Ni", "8f", 0.2476, 0.1498, 0.129], ["Si", "4e", 0, 0.8385, 0.25], ["P", "8f", 0.1267, 0.3683, 0.6365], ["P", "8f", 0.1365, 0.1663, 0.4158], ["O", "8f", 0.0456, 0.353, 0.6776], ["O", "8f", 0.0642, 0.0299, 0.3318], ["O", "8f", 0.0955, 0.2172, 0.5186], ["O", "8f", 0.1442, 0.3404, 0.1201], ["O", "8f", 0.1544, 0.4305, 0.3678], ["O", "8f", 0.1946, 0.1968, 0.7073], ["O", "8f", 0.2056, 0.0318, 0.9553]], "relaxed_in": "r²SCAN+U (U = 2.4 eV on Ni)", "starting_structure": "a measured one from the Crystallography Open Database"}, "values": {"gap_slope_with_pressure_meV_per_GPa": null, "gap_slope_with_log_volume_eV": null, "least_direct_gap_slope_with_log_volume_eV": null, "log_moment_slope_with_log_volume": 0.0, "hydrostatic_bulk_modulus_GPa": 76.0}, "ground_state": {"method": "r²SCAN+U", "program": "dft", "energy_above_hull_meV_per_atom": 0, "band_gap_eV": 4.46, "magnetic_order": "antiferromagnetic"}, "notes_on_the_results": {"notes": ["With 2% less and more volume (steps of 0.02 in ln V), and the shape and atoms relaxed, in the same magnetic order, the pressure changes by +1.53 and −1.50 GPa, which is a bulk modulus of 76.0 GPa. Each 1% of volume changes a by 0.25%, b by 0.46% and c by 0.24%, and the angles too.", "The r²SCAN+U gap changes by −1 meV when squeezed and by −11 meV when stretched. Those make no single slope. The squeezed side alone gives a dE/d ln V of 0.03 eV and the stretched side −0.57, and neither counts as a result.", "The least direct gap changes by +3 meV when squeezed and by −12 meV when stretched. Those make no single slope. The squeezed side alone gives a dE/d ln V of −0.17 eV and the stretched side −0.60, and neither counts as a result.", "The integral of the spin density's size, which is 0.19 μB per atom, changes by 0.00% when squeezed and by 0.00% when stretched, so d ln m/d ln V is 0.00."]}, "run_times": {"this_property": ["r²SCAN+U relaxation in a fixed cell, 9 runs (42 atoms, 96 k-points, spin-polarised): from 2.4 min (4 steps) to 5.2 min (5 steps) on 16 vCPUs (AMD EPYC), summing to 35 min.", "r²SCAN+U single point with band energies, 3 runs (42 atoms, 96 k-points, spin-polarised): from 76 s (bands at 42 k-points) to 91 s (bands at 40 k-points) on 16 vCPUs (AMD EPYC), summing to 4.2 min.", "Together these used 10 vCPU-hours."]}}